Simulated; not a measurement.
{"formula": "CaPt2ZnAl", "space_group": "I-4m2", "property": "electric field gradients and quadrupole couplings", "method": {"name": "r²SCAN", "program": "dft", "known_error": "These runs use's own PAW data, which differ from the ground state's."}, "notes": ["The gradients are for atoms at rest. Vzz is the tensor's principal value of largest size. A coupling is the size of eQVzz/h, for the isotope's tabulated quadrupole moment Q (Stone, IAEA, INDC(NDS)-0833, 2021).", "Spin–orbit coupling is left out, which can move the gradients at and beside Pt. In our tests it moved some heavy elements' by next to nothing, and Bi's in Bi₂Se₃ by over half.", "We haven't compared a gradient at Pt with measurement, so the known error doesn't cover it."], "caution": "Some of these results are doubtful; see the notes after them.", "values": {"sites": {"Ca": {"Vzz_1e21_V_per_m2": 3.09, "asymmetry": 0.0, "isotope": "43Ca", "quadrupole_coupling_size_MHz": 3.05, "highest_NQR_line_MHz": 0.653}, "Pt": {"Vzz_1e21_V_per_m2": -22.3, "asymmetry": 0.05, "Vzz_axis": "along c (towards a neighbouring Pt)"}, "Zn": {"Vzz_1e21_V_per_m2": 1.19, "asymmetry": 0.0, "isotope": "67Zn", "quadrupole_coupling_size_MHz": 3.52, "highest_NQR_line_MHz": 1.05}, "Al": {"Vzz_1e21_V_per_m2": -0.33, "asymmetry": 0.0, "isotope": "27Al", "quadrupole_coupling_size_MHz": 1.18, "highest_NQR_line_MHz": 0.353}}}, "structure": {"cell": {"a": 4.024, "c": 11.48}, "sites": [["Ca", "2a", 0, 0, 0], ["Pt", "4e", 0, 0, 0.384], ["Zn", "2c", 0, 0.5, 0.25], ["Al", "2d", 0, 0.5, 0.75]], "relaxed_in": "r²SCAN", "starting_structure": "a calculated one from the Alexandria database"}, "ground_state": {"method": "r²SCAN", "program": "dft", "energy_above_hull_meV_per_atom": 35, "magnetic_order": "none"}, "notes_on_the_results": {"notes": ["By Löwdin's projections in the DFT code, Pt's d orbitals hold 9.20 electrons, and dxy + dx²−y² − (dxz + dyz)/2 − dz² is +0.07, with z along the axis of Vzz. These counts move charge from anions to cations, so they compare only between sites with like neighbours, and to about 0.03 electron. A positive imbalance makes Vzz more positive, but uneven p orbitals, which aren't counted, often outweigh it.", "The gradient at Pt is what is left of large parts that cancel.", "At Ca, Zn and Al, a coarser mesh of k-points may change the gradient by up to a quarter, or by 0.04 × 10²¹ V/m² where it is small."]}, "run_times": {"this_property": ["r²SCAN single point with electric field gradients (5 atoms, 4,000 k-points): 20 s on 4 vCPUs (Intel Xeon).", "r²SCAN single point with electric field gradients on a coarser k-mesh as a check (5 atoms, 2,048 k-points): 17 s on 4 vCPUs (Intel Xeon).", "r²SCAN single point (5 atoms, 864 k-points): 18 s on 4 vCPUs (Intel Xeon).", "Together these used 3.7 vCPU-minutes."]}}